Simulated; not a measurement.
{"formula": "MgAg2Zn3", "space_group": "Fmmm", "property": "optical response and colour of a metal", "method": {"name": "r²SCAN", "program": "dft", "known_error": "In our tests on 21 metals, its reflectance near 633 nm missed the measured one by 4 percentage points in the median, but by 19 to 28 in copper, TiN and AuAl₂, and in an earlier test by 38 in VN."}, "notes": ["The spectrum is that of independent particles, without local fields or spin–orbit coupling. The free electrons' damping isn't calculated, but taken as 0.1 eV. The transitions between bands are smeared by 0.1 eV, and their lifetimes, which would smooth peaks and dips, are left out.", "A reflectance is a flat surface's at normal incidence, and the colour is that of its mirror reflection in daylight. They and ε are means over polarisations. The film is free-standing and has that mean ε, and the sunlight is AM1.5G. The sphere is far smaller than the wavelength, and a value for a range is a mean over photon energy.", "r²SCAN puts the filled d bands of Ag too high, so any transitions from them begin too low, in a true metal by some tenths of an eV.", "The lowest plasmon is taken as the first energy at which ε₁ rises through zero with an ε₂ under 2, or under 5 if that zero is sharp. The strongest peak of energy loss can lie far higher. Over 8 eV ε₁ often grazes zero, so the plasmon can be many eV wide, and another zero could have counted. Its energy hasn't been tested against measurement."], "structure": {"cell": {"a": 5.539, "b": 8.925, "c": 15.548}, "sites": [["Mg", "8i", 0, 0, 0.1674], ["Ag", "8f", 0.25, 0.25, 0.25], ["Ag", "8g", 0.2484, 0, 0], ["Zn", "8i", 0, 0, 0.3375], ["Zn", "16m", 0, 0.2402, 0.4188]], "relaxed_in": "r²SCAN", "starting_structure": "a calculated one from the Alexandria database"}, "values": {"unscreened_plasma_energy_of_free_electrons_eV": 7.0, "least_unscreened_plasma_energy_over_polarisations_eV": 6.19, "polarisation_of_plasmon_and_onset": "along b", "lowest_plasmon_eV": 11.02, "interband_onset_eV": null, "reflectance_percent": {"450 nm": 75, "550 nm": 73, "633 nm": 71, "650 nm": 72}, "permittivity_at_633_nm": {"ε1": -18, "ε2": 28}, "interband_ε2": {"0.5 eV": 56, "0.75 eV": 33, "1 eV": 31, "1.25 eV": 32, "1.5 eV": 34, "2 eV": 26, "3 eV": 10, "5 eV": 2.3}, "plasmonic_quality_−ε1/ε2_at_633_nm": 0.64, "colour_CIELAB": {"L*": 88, "a*": 0, "b*": -1, "C*": 1}, "sunlight_absorbed_by_an_opaque_piece_percent": 25, "daylight_through_a_10_nm_film_percent": 15, "width_of_hyperbolic_range_eV": 0.0, "absorption_of_a_small_sphere_in_water_um2_per_um3": {"400 to 700 nm": 9.7, "700 to 1350 nm": 3.3}, "mean_interband_ε2_from_800_to_2500_nm": 34}, "ground_state": {"method": "r²SCAN", "program": "dft", "energy_above_hull_meV_per_atom": 95, "magnetic_order": "none"}, "notes_on_the_results": {"notes": ["The free electrons' plasma energy is 7.00 eV (6.2 along a, 7.4 along b and 7.3 along c). The plasmon is given for light polarised along b, where the crystal conducts best. With the transitions between bands, the lowest plasmon lies at 11.02 eV, where that polarisation's ε₁ rises through zero and ε₂, with the free electrons' part, is 1.2.", "For light polarised along b, the ε₂ of the transitions between bands is already over 1 at 0.3 eV, the lowest energy that is looked at, so no onset is given. A clear window, in which it stays under 1 just above the plasmon, is looked for only where the plasmon lies under 5 eV.", "At 633 nm, depending on the polarisation, it reflects 76% along a, 70% along b and 68% along c, a contrast of 8 points.", "The absorption of a small sphere of it in water has no strong, clear peak between 0.5 and 5 eV, but rises to 228 μm² per μm³ by 5 eV. The sphere's plasmon needs ε₁ near −3.5 and a small ε₂."]}, "run_times": {"this_property": ["r²SCAN single point with independent-particle optics (12 atoms, 300 k-points, 150-point k-mesh for the optics, 144 bands, k·p interpolation between the k-points): 3.3 min on 4 vCPUs (Intel Xeon)."]}}